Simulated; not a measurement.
{"formula": "PmBiPa2O8", "space_group": "Pmmm", "property": "relaxed structure and formation energy", "method": {"name": "r²SCAN", "program": "Our DFT code, and our DFT code for spin–orbit coupling", "known_error": "On compounds of Pa to Cm in our tests, with or without rVV10, it missed over 50 measured formation enthalpies by 0.07 to 0.08 eV per atom and 147 volumes by 2.2% on average. Its competing phases and elements may have used any of our builds. Put on one zero, their energies agreed within 0.13 meV per atom in nine of ten, but about one magnetic run in fifty ended in another state."}, "notes": ["A learned potential took the relaxation's first steps, and DFT finished it. No distortion of lower symmetry was looked for, except any that an order of spins or orbitals brings, so the crystal may be unstable against one.", "The values with spin–orbit coupling rest on a further run, with no atom moved. All the others leave it out. With Pa to Cm we haven't tested the coupling's effect on the formation energy against measurement, and it can differ much between functionals and between programs.", "The hull is built from a list of measured and predicted phases of these elements, in the same method. Most of those were relaxed by a learned potential and then loosely by DFT, which in a few left the potential's cell as it was.", "The density takes Pm's mass number as 145.", "A label such as O1 counts that element's sites, in the structure's order.", "Our list of phases has no other structure of this formula, so none was compared.", "Few compounds of Pa have been made, so a missing competing phase is likelier than usual.", "Pm is calculated as trivalent, with its 4f electrons held in the core, so their moment and levels are left out. Its PAW file is pslibrary's, regenerated with an added f projector that was set by agreement with VASP.", "Where empty 5f levels set the gap, that in r²SCAN can be far narrower than a hybrid functional's, and we haven't tested it against measurement."], "values": {"formation_energy_eV_per_atom": -3.39, "energy_above_hull_meV_per_atom": 20, "band_gap_eV": 2.16, "gap_is_direct": false, "least_direct_gap_eV": 2.31, "density_g_per_cm3": 9.63, "volume_Å3_per_atom": 13.56, "magnetic_order_without_4f_moments": "none", "formation_energy_with_spin_orbit_eV_per_atom": -3.359, "band_gap_with_spin_orbit_eV": 2.08, "least_direct_gap_with_spin_orbit_eV": 2.23, "dimensions_of_bonding": 3, "is_polar": false, "nearest_neighbours_Å": {"Pa–O": 2.3, "Pm–O": 2.42, "Bi–O": 2.43}, "neighbours": {"Pm": "8 O at 2.42 Å [PmO₈ cube]", "Bi": "8 O at 2.43 Å [BiO₈ cube]", "Pa": "8 O (2 at 2.30 and 6 at 2.31 Å) [PaO₈ cube]", "O1": "2 Pa at 2.30 Å and 2 Pm at 2.42 Å", "O2": "2 Pa at 2.31 Å and 2 Bi at 2.43 Å", "O3": "2 Pa at 2.31 Å, 1 Pm at 2.42 Å and 1 Bi at 2.43 Å"}, "shortest_distances_of_other_pairs_Å": {"Pa–Pa": 3.82, "Pm–Pm": 3.84, "Bi–Bi": 3.84, "Pm–Bi": 3.84, "Pm–Pa": 3.87, "Bi–Pa": 3.88}, "lowest_mixture_of_other_formulas": [{"formula": "BiPaO4", "space_group": "R-3m", "share_of_atoms": 0.5, "formation_energy_eV_per_atom": -2.845, "structure_is_from": "our own calculations"}, {"formula": "PmPaO4", "space_group": "R-3m", "share_of_atoms": 0.5, "formation_energy_eV_per_atom": -3.977, "structure_is_from": "Alexandria"}], "energy_above_that_mixture_meV_per_atom": 20}, "structure": {"cell": {"a": 3.838, "b": 5.522, "c": 7.678}, "sites": [["Pm", "1a", 0, 0, 0], ["Bi", "1c", 0, 0, 0.5], ["Pa", "2t", 0.5, 0.5, 0.249], ["O", "2o", 0.5, 0.2672, 0], ["O", "2p", 0.5, 0.2692, 0.5], ["O", "4u", 0, 0.2682, 0.2489]], "relaxed_in": "r²SCAN", "before_relaxation": {"source": "a calculated one from the Alexandria database", "space_group": "Pmmm", "cell": {"a": 3.857, "b": 5.548, "c": 7.719}, "sites": [["Pm", "1a", 0, 0, 0], ["Bi", "1c", 0, 0, 0.5], ["Pa", "2t", 0.5, 0.5, 0.2487], ["O", "2o", 0.5, 0.2669, 0], ["O", "2p", 0.5, 0.2697, 0.5], ["O", "4u", 0, 0.2683, 0.2483]]}}, "notes_on_the_results": {"notes": ["The earlier builds can't add it with PAW files that hold 4f electrons in the core. The two runs' gaps are 2.10 eV with the coupling and 2.18 eV without it, and the gap that is given adds that change to the ground state's own.", "Through its 8 O, Pm shares edges with 2 Pm, 2 Bi and 8 Pa. Through its 8 O, Bi shares edges with 2 Pm, 2 Bi and 8 Pa. Through its 8 O, Pa shares edges with 4 Pm, 4 Bi and 4 Pa.", "The formation energy is relative to double hcp Pm, rhombohedral Bi, tetragonal Pa and O₂ molecules.", "Formation energies here have false steps from one lanthanide to the next. In our tests against measurement, and relative to La₂O₃, the sesquioxides in plain r²SCAN are bound too weakly by 0.4 eV for each Pr, 0.25 for Nd and 0.1 for Sm, and too strongly for Tb to Tm. The steps are smaller in alloys. The energy above the hull mostly cancels these steps. These calculations overstate the lanthanides' contraction. In our r²SCAN tests against measured cells, insulators' volumes were typically 2% too large with Pr or Nd and 1 to 2% too small with Dy to Tm, against 0.5% too large with Y, La or Lu.", "Promethium and protactinium have no stable isotopes, so this crystal is radioactive.", "No moments survive from a start with parallel spins.", "The band gap is indirect, from the zone-boundary point k = (0, 0.5, 0.5) to the zone-boundary point k = (0.5, 0.5, 0). The least direct gap lies at the zone-boundary point k = (0.5, 0.5, 0). Here k is in the reciprocal axes of the conventional cell."]}, "run_times": {"relaxation_and_ground_state": ["The learned potential PET-OMat, first guess at the structure, which DFT may not use (12 atoms): 9 s on 4 vCPUs (AMD EPYC).", "Our DFT code, r²SCAN single point, 2 runs (12 atoms): 12 s (60 k-points, spin-polarised) and 24 s (240 k-points) on 4 vCPUs (Intel Xeon).", "Our DFT code, r²SCAN relaxation (12 atoms, 60 k-points, 6 steps): 12 s on 4 vCPUs (Intel Xeon).", "Our DFT code, r²SCAN single point with band energies, 3 runs (12 atoms, 48 k-points): from 8 s (bands at 7 k-points) to 12 s (bands at 88 k-points) on 4 vCPUs (Intel Xeon), summing to 31 s.", "Our DFT code, r²SCAN single point with band energies (12 atoms, 36 k-points, bands at 13 k-points): 15 s on 4 vCPUs (Intel Xeon).", "Our DFT code, r²SCAN+SOC single point with band energies (12 atoms, 36 k-points, bands at 13 k-points, with a search for the band edges over many further k-points): 2.2 min on 4 vCPUs (Intel Xeon).", "Together these used 16 vCPU-minutes."]}}